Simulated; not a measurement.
{"formula": "Sr4LaTi5O15", "space_group": "C2/m", "property": "plasma frequency and Fermi velocity", "method": {"name": "r²SCAN+U (U = 1.4 eV on Ti)", "program": "The DFT code and BoltzTraP2 26.3.1", "known_error": "In our tests on 28 metals, its plasma frequencies missed the measured ones by 13% in the median and were mostly too high, most of all in the magnets Fe and FeSn, at 1.7 and 2.6 times the measured."}, "notes": ["BoltzTraP2 interpolated the bands from 516 irreducible k-points. The sums over the Fermi surface are at 300 K, without spin–orbit coupling. The plasma frequency is Drude's, unscreened. All electrons are taken to have one mean free path λ, which isn't calculated. Correlations that make electrons heavier are left out.", "These figures depend on the U, and this method can leave a real Mott insulator metallic.", "These are the figures of the magnetic order that is given, and can change much with that order.", "The remaining notes are on the crystal's structure and ground state.", "r²SCAN+U can choose the wrong magnetic order, or give one to a crystal that really has none."], "caution": "The crystal's structure or ground state is in some doubt; see the notes after the results.", "structure": {"cell": {"a": 16.623, "b": 5.541, "c": 6.785, "beta": 105.8}, "sites": [["Sr", "4i", 0.2002, 0, 0.8], ["Sr", "4i", 0.3995, 0, 0.5994], ["La", "2a", 0, 0, 0], ["Ti", "2c", 0, 0, 0.5], ["Ti", "4i", 0.2006, 0, 0.302], ["Ti", "4i", 0.3992, 0, 0.0995], ["O", "2b", 0, 0.5, 0], ["O", "4f", 0.25, 0.25, 0.5], ["O", "4i", 0.0988, 0, 0.3972], ["O", "4i", 0.2992, 0, 0.1959], ["O", "8j", 0.049, 0.2471, 0.7044], ["O", "8j", 0.1466, 0.2465, 0.0997]], "relaxed_in": "r²SCAN+U (U = 1.4 eV on Ti)", "starting_structure": "a calculated one from the Materials Project"}, "values": {"plasma_frequency_eV": 1.89, "rms_fermi_velocity_1e5_m_per_s": 3.28, "resistivity_times_mean_free_path_1e-16_ohm_m2": 48.2, "lowest_plasma_frequency_eV": 1.78, "highest_plasma_frequency_eV": 1.96, "resistivity_times_mean_free_path_along_best_axis_1e-16_ohm_m2": 45.2, "resistivity_times_mean_free_path_along_worst_axis_1e-16_ohm_m2": 52.6, "spin_polarisation_of_current_percent": 89}, "ground_state": {"method": "r²SCAN+U", "program": "dft", "energy_above_hull_meV_per_atom": 2, "magnetic_order": "ferromagnetic", "kind_of_order_is_decided_in_this_method": false}, "notes_on_the_results": {"notes": ["The plasma frequency is 1.96 eV along b, 1.92 at 16° from a and 1.78 at 16° from the normal to the ab plane, with a root mean square of 1.89.", "The resistivity times λ is 45.2 × 10⁻¹⁶ Ω m² along b, 47.3 at 12° from a and 52.6 at 12° from the normal to the ab plane, with a harmonic mean of 48.2.", "The mean plasma frequency is 1.84 eV for the majority spin and 0.44 eV for the minority spin, which add in squares. In these sums the two spins have 0.12 and 0.03 states per eV and atom, with root-mean-square velocities of 3.58 and 1.69 × 10⁵ m/s. With one relaxation time, the current's spin polarisation is 89%, in favour of the majority spin.", "The remaining notes are on the crystal's structure and ground state.", "The magnetic order is undecided, since the lowest states are too close to rank with confidence.", "The ground state's Fermi level lies about 0.4 eV above a gap of about 2.5 eV, with 1 electron between them for every 25 atoms. A functional without exact exchange, or a high symmetry, can spread out a carrier that the real crystal traps.", "The crystal comes out as a metal with its U, which suits insulators: a U favours moments, and an order of charges or orbitals that would open a gap can be missed."]}, "run_times": {"this_property": ["r²SCAN+U single point with band energies, 5 runs (25 atoms, 324 k-points, spin-polarised): from 57 s (bands at 72 k-points) to 97 s (bands at 516 k-points) on 16 vCPUs (AMD EPYC), summing to 6.4 min.", "BoltzTraP2, band interpolation and Boltzmann transport, 3 runs (25 atoms, 10 bands): from 3 s (72 irreducible k-points) to 5 s (516 irreducible k-points) on 4 vCPUs (AMD EPYC), summing to 11 s.", "Together these used 1.7 vCPU-hours."]}}